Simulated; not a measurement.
{"formula": "TiSnGeO6", "space_group": "P-31c", "property": "effective masses", "method": {"name": "r²SCAN without spin–orbit coupling or phonons, as the bare bands' conductivity masses, averaged over each edge's carriers at 300 K", "program": "The DFT code and BoltzTraP2 26.3.1", "known_error": "In our tests against HSE06 with spin–orbit coupling, r²SCAN's mean masses were 8% off for the electrons of 12 semiconductors and 13% off for the holes of nine, which were mostly too light."}, "notes": ["A carrier's mass is the harmonic mean over directions.", "The distance to the next band is the least at one k-point, among the states within 0.1 eV of the edge.", "Coordinates of k are in the reciprocal axes of the conventional cell.", "The remaining notes are on the crystal's structure and ground state.", "The gap in r²SCAN is typically 20 to 30% too narrow, by our tests."], "structure": {"cell": {"a": 4.95, "c": 8.871}, "sites": [["Ti", "2c", "1/3", "2/3", 0.25], ["Sn", "2b", 0, 0, 0], ["Ge", "2d", "2/3", "1/3", 0.25], ["O", "12i", 0.0093, 0.3528, 0.6331]], "relaxed_in": "r²SCAN", "starting_structure": "a calculated one from the Alexandria database"}, "values": {"electron_mass_mₑ": 1.1, "electron_masses_by_direction_mₑ": {"in the ab plane": 1.2, "along c": 0.89}, "electron_density_of_states_mass_mₑ": 1.6, "effective_density_of_conduction_states_at_300_K_per_cm3": 5.3e+19, "conduction_bottom_at": "near k = (0.33, 0.33, 0.4)", "distance_to_the_next_conduction_band_eV": 0.39, "hole_mass_mₑ": 2.4, "hole_masses_by_direction_mₑ": {"in the ab plane": 10, "along c": 0.93}, "hole_density_of_states_mass_mₑ": 7.3, "effective_density_of_valence_states_at_300_K_per_cm3": 5e+20, "valence_top_at": "near k = (0.11, 0.04, 0)", "distance_to_the_next_valence_band_eV": 0.02}, "ground_state": {"method": "r²SCAN", "program": "dft", "energy_above_hull_meV_per_atom": 63, "magnetic_order": "none"}, "run_times": {"this_property": ["r²SCAN single point with band energies, 2 runs (18 atoms, 75 k-points): 7 s (bands at 2 k-points) and 16 s (bands at 50 k-points) on 4 vCPUs (AMD EPYC).", "r²SCAN single point with band energies, 4 runs (18 atoms, 75 k-points): from 10 s (bands at 284 k-points) to 20 s (bands at 320 k-points) on 16 vCPUs (AMD EPYC), summing to 52 s.", "BoltzTraP2, band interpolation and Boltzmann transport (18 atoms, 7 bands, 546 irreducible k-points): 9 s on 4 vCPUs (AMD EPYC).", "Together these used 16 vCPU-minutes."]}}